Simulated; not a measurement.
{"formula": "La2Pt4InAl3", "space_group": "P-4m2", "property": "optical response and colour of a metal", "method": {"name": "r²SCAN", "program": "dft", "known_error": "In our tests on 21 metals, its reflectance near 633 nm missed the measured one by 4 percentage points in the median, but by 19 to 28 in copper, TiN and AuAl₂, and in an earlier test by 38 in VN."}, "notes": ["The spectrum is that of independent particles, without local fields or spin–orbit coupling. The free electrons' damping isn't calculated, but taken as 0.1 eV. The transitions between bands are smeared by 0.1 eV, and their lifetimes, which would smooth peaks and dips, are left out.", "A reflectance is a flat surface's at normal incidence, and the colour is that of its mirror reflection in daylight. They and ε are means over polarisations. The film is free-standing and has that mean ε, and the sunlight is AM1.5G. The sphere is far smaller than the wavelength, and a value for a range is a mean over photon energy. The dip is the lowest clear local minimum from 390 to 750 nm, and its place is only rough.", "r²SCAN misplaces the f levels of La, so the transitions from or to them are unreliable.", "The lowest plasmon is taken as the first energy at which ε₁ rises through zero with an ε₂ under 2, or under 5 if that zero is sharp. The strongest peak of energy loss can lie far higher. Over 8 eV ε₁ often grazes zero, so the plasmon can be many eV wide, and another zero could have counted. Its energy hasn't been tested against measurement."], "structure": {"cell": {"a": 4.42, "c": 10.39}, "sites": [["La", "2g", 0, 0.5, 0.2444], ["Pt", "1a", 0, 0, 0], ["Pt", "1b", 0.5, 0.5, 0], ["Pt", "2g", 0, 0.5, 0.6455], ["In", "1c", 0.5, 0.5, 0.5], ["Al", "1d", 0, 0, 0.5], ["Al", "2g", 0, 0.5, 0.8823]], "relaxed_in": "r²SCAN", "starting_structure": "a calculated one from the Alexandria database"}, "values": {"unscreened_plasma_energy_of_free_electrons_eV": 4.55, "least_unscreened_plasma_energy_over_polarisations_eV": 2.7, "polarisation_of_plasmon_and_onset": "across c", "lowest_plasmon_eV": 12.77, "interband_onset_eV": null, "reflectance_percent": {"450 nm": 47, "550 nm": 54, "633 nm": 57, "650 nm": 59}, "permittivity_at_633_nm": {"ε1": -5.9, "ε2": 12}, "dip_in_reflectance": {"wavelength_nm": 400, "reflectance_percent": 33}, "interband_ε2": {"0.5 eV": 70, "0.75 eV": 51, "1 eV": 42, "1.25 eV": 19, "1.5 eV": 17, "2 eV": 12, "3 eV": 6.5, "5 eV": 7.0}, "plasmonic_quality_−ε1/ε2_at_633_nm": 0.48, "colour_CIELAB": {"L*": 78, "a*": -1, "b*": 8, "C*": 8}, "sunlight_absorbed_by_an_opaque_piece_percent": 37, "daylight_through_a_10_nm_film_percent": 35, "width_of_hyperbolic_range_eV": 0.0, "absorption_of_a_small_sphere_in_water_um2_per_um3": {"400 to 700 nm": 26, "700 to 1350 nm": 5.7}, "mean_interband_ε2_from_800_to_2500_nm": 37}, "ground_state": {"method": "r²SCAN", "program": "dft", "energy_above_hull_meV_per_atom": 36, "magnetic_order": "none"}, "notes_on_the_results": {"notes": ["The free electrons' plasma energy is 4.55 eV (5.2 across c and 2.7 along c). The plasmon is given for light polarised across c, where the crystal conducts best. That polarisation's ε₁ first rises through zero at 3.05 eV, but with an ε₂ of 7.1 that is too damped to count as a plasmon. The lowest zero that is sharp, or has little loss, is the plasmon at 12.77 eV.", "Up to 8 eV, the mean ε₂ of the transitions between bands has a local peak of 9.3 at 3.4 eV. For light polarised across c, the ε₂ of the transitions between bands is already over 1 at 0.3 eV, the lowest energy that is looked at, so no onset is given. A clear window, in which it stays under 1 just above the plasmon, is looked for only where the plasmon lies under 5 eV.", "At 633 nm, by axis, ε is −4.2 + 12i across c and −9.1 + 13i along c. Depending on the polarisation, it reflects 54% across c and 64% along c, a contrast of 11 points by the unrounded values.", "Between 0.5 and 5 eV, a small sphere of it in water absorbs with its most prominent peak at 2.83 eV, where its cross-section for each volume is 40 μm² per μm³ and ε is −2.7 + 7.4i for the polarisation that absorbs most. By 5 eV that cross-section has risen further, to 66. The sphere's plasmon needs ε₁ near −3.5 and a small ε₂.", "From 4.89 eV to 5.37 eV, ε₁ is negative for one polarisation and positive for another, and that is the widest of several such stretches. But to count as hyperbolic it has to be larger in size than ε₂ in both, and no such range is 0.05 eV wide. Within that stretch it comes nearest at 5.13 eV, where ε is −1.1 + 6.3i across c and 1.4 + 7.6i along c."]}, "run_times": {"this_property": ["r²SCAN single point with independent-particle optics (10 atoms, 294 k-points, 147-point k-mesh for the optics, 166 bands, k·p interpolation between the k-points): 2.0 min on 4 vCPUs (AMD EPYC)."]}}